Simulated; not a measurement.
{"formula": "YIrIn5", "space_group": "P4/mmm", "property": "orbital make-up of the electronic states", "method": {"name": "r²SCAN, with Löwdin's projections of the states", "program": "our DFT code", "known_error": "In our tests on 61 crystals, our DFT code and VASP agreed within 0.05 eV on a centre and 1 point on a share nine times in ten, but another choice of orbitals often changes a share by 10 to 60% of itself, and typically moves a centre by 0.1 eV, or by 0.3 for an early metal's d and 0.7 for a metal's p."}, "notes": ["Our DFT code projects the states on free atoms' orbitals, made orthogonal by Löwdin's method, and our own script averages over energy, so counts and shares are approximate.", "A shell's centre is the mean energy of the middle 80% of its filled states, over all its element's atoms, and its marks are the means around their 10% and 90% points. Its count includes its share of the bonds, so a formally empty shell has one too.", "Energies are from the Fermi level, and states are counted down to −12 eV, or −17 for Y 4d, In 5s and In 5p. A shell may have gaps between its marks, so its centre is a mean and needn't be a level. Weight in a distant band can pull a mark far out, and the centre too.", "Densities of states are of both spins, and are converged to about 5%, except beside narrow peaks and in dips. Those at the Fermi level are averaged over about 0.1 eV, so beside a steep edge they take in its tail.", "The rest of the states lies in shells that aren't named, such as most elements' outer s, or in no orbital, as between the atoms. Most metals' empty p shells aren't projected on, so their neighbours' counts and shares take in part of that weight.", "The d shell of Y is wide enough to take in part of the neighbours' states, so its weight in the filled states and at the Fermi level can be too high.", "These states are calculated without spin–orbit coupling, which would split In 5p and Ir 5d."], "structure": {"cell": {"a": 4.644, "c": 7.444}, "sites": [["Y", "1a", 0, 0, 0], ["Ir", "1b", 0, 0, 0.5], ["In", "1c", 0.5, 0.5, 0], ["In", "4i", 0, 0.5, 0.3012]], "relaxed_in": "r²SCAN", "starting_structure": "a calculated one from the Open Quantum Materials Database"}, "values": {"filled_shells": {"Y 4d": {"electrons_per_atom": 2.4, "centre_eV": -2.49, "lower_mark_eV": -6.3, "upper_mark_eV": -0.5}, "Ir 5d": {"electrons_per_atom": 8.2, "centre_eV": -2.75, "lower_mark_eV": -4.5, "upper_mark_eV": -1.3}, "In 5s": {"electrons_per_atom": 1.1, "centre_eV": -6.03, "lower_mark_eV": -8.9, "upper_mark_eV": -2.5}, "In 5p": {"electrons_per_atom": 2.0, "centre_eV": -3.54, "lower_mark_eV": -7.6, "upper_mark_eV": -0.9}}, "states_at_the_fermi_level_per_eV_per_atom": 0.31, "mean_states_per_eV_per_atom_in_ranges_from_the_fermi_level": {"−1.5 to 0 eV": 0.4, "−0.3 to 0 eV": 0.3, "0 to 0.3 eV": 0.3, "0 to 1.5 eV": 0.38}, "shares_at_the_fermi_level_percent": {"In 5p": 49, "Y 4d": 18, "Ir 5d": 16, "In 5s": 12, "the rest": 4}, "states_at_the_fermi_level_per_eV_per_atom_of_its_element": {"Y 4d": 0.4, "Ir 5d": 0.34, "In 5s": 0.052, "In 5p": 0.21}}, "ground_state": {"method": "r²SCAN", "program": "our DFT code", "energy_above_hull_meV_per_atom": 0, "magnetic_order": "none"}, "notes_on_the_results": {"notes": ["Within 1.5 eV of the Fermi level the density of states, per eV and atom and averaged over about 0.1 eV, is highest (0.69) at the lower end of that range. Within 1.5 eV of the Fermi level it is lowest (0.29) at +0.05 eV."]}, "run_times": {"this_property": ["Our DFT code, r²SCAN single point with density of states (7 atoms, 320 k-points, 1,764-point k-mesh for the density of states): 21 s on 4 vCPUs (AMD EPYC)."]}}